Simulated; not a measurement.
{"title": "H₂O breaking the Si–Si chain bond of (*Si)(*SiH)₂Si(OH), on Si(110), with one H on each top Si atom", "sort": "cleavage of a chain bond", "process": "chemical etching, by neutral molecules or atoms in a vacuum, with no ions, light or solvent", "equation": "(*Si)(*SiH)₂Si(OH) + H₂O(g) → (*Si)(*SiH)Si(OH)₂ + *SiH₂", "notation": "A star marks an atom that is bound to the rest of the solid, a dot a dangling bond, and (g) one molecule or atom in the gas.", "surface": "Si(110), with one H on each top Si atom. On the reacting Si atom, OH took the place of H.", "molecules": ["H₂O, water"], "series": [{"series": "A molecule breaks one of a surface atom's bonds (the proton's relay: none; the surface: Si(110), with one H on each top Si atom; the site: 1; the bond: to *SiH (a chain bond); the atom's end groups: (OH); the atom's bonds to the solid: 3)", "what_changes": "the etchant", "here": "H₂O"}, {"series": "A molecule breaks one of a surface atom's bonds (the etchant: H₂O; the surface: Si(110), with one H on each top Si atom; the site: 1; the bond: to *SiH (a chain bond); the atom's end groups: (OH); the atom's bonds to the solid: 3)", "what_changes": "the proton's relay", "here": "none"}, {"series": "A molecule breaks one of a surface atom's bonds (the etchant: H₂O; the proton's relay: none; the surface: Si(110), with one H on each top Si atom; the site: 1; the atom's end groups: (OH); the atom's bonds to the solid: 3; the kind of bond: one to the solid)", "what_changes": "the bond", "here": "to *SiH (a chain bond)"}, {"series": "A molecule breaks one of a surface atom's bonds (the etchant: H₂O; the proton's relay: none; the surface: Si(110), with one H on each top Si atom; the site: 1; the bond: to *SiH (a chain bond); the atom's bonds to the solid: 3)", "what_changes": "the atom's end groups", "here": "(OH)"}, {"series": "A molecule breaks one of a surface atom's bonds (the etchant: H₂O; the proton's relay: none; the atom's end groups: (OH); the atom's bonds to the solid: 3; the kind of bond: one to the solid)", "what_changes": "the surface and its site, and where an atom has unlike bonds the one that breaks", "here": "Si(110), with one H on each top Si atom; site 1; (*Si)(*SiH)₂Si(OH); bond to *SiH (a chain bond)"}, {"series": "A molecule breaks one of a surface atom's bonds (the etchant: H₂O; the proton's relay: none; the surface: Si(110), with one H on each top Si atom; the site: 1; the atom's end groups at first: (OH); the kind of bond: one to the solid; the earlier steps' gas: H₂O)", "what_changes": "the number of earlier steps on that atom, and where an atom has unlike bonds the one that breaks", "here": "0, (*Si)(*SiH)₂Si(OH), bond to *SiH (a chain bond)"}], "method": {"slab": "The slab was cut from the bulk crystal, with 5 atomic layers and an H-capped back. The lowest layer and its H are held. For this record DFT relaxed all but the 24 held atoms of the slab's 85 (Si₆₀H₂₄O), in a periodic cell of 11.53 by 10.87 Å at 90° (1.25 nm²) that is 27.5 Å high. The cell's sides and the held atoms' places were set beforehand, with our DFT code, another plane-wave PAW code.", "dft": "Plane-wave PAW DFT in VASP 6.6.1, with a cutoff of 500 eV, a 2×2 mesh of k-points shifted from Γ by 0.5 and 0.5 of a step, Gaussian smearing of 0.01 eV and a dipole correction. Each gas is one molecule in a box, at the same cutoff. The PAW datasets are VASP's H_GW, O_GW_new and Si, whose projectors are applied in real space on slabs. Structures were converged on r²SCAN+rVV10's own forces, to 0.03 eV/Å unless a doubt says otherwise, by our optimiser, in which a learned potential only chooses the next point. Each energy is then a single point from a fresh start, with its total moment held at a whole number. Where a closed shell on a slab had orbitals that polarise easily, or a narrow gap, a start with opposed moments was tried too, and a triplet if that won, if the gap was narrow or, in r²SCAN+rVV10, if one atom had filled and empty levels close together. A molecule with a small gap was tried at other total moments. Other methods began from r²SCAN+rVV10's moments, and on a slab kept an open shell's total. The lowest state is given, and that search can miss a lower one. The values in HSE06-D3(BJ), rev-vdW-DF2 and RPBE are such single points on r²SCAN+rVV10's structures, and not those methods' own minima or saddles. RPBE has no dispersion term, so can put a state that dispersion binds, as it does a large adsorbed molecule, far too high. The values on a finer k-mesh are single points on the same structures. Short launches in RPBE start each run, seed its spins, and print the charges of r²SCAN+rVV10's orbitals, which they then hold still. Their energies and forces, of which VASP can warn, aren't used. HSE06's exact exchange is on VASP's coarser grid (PRECFOCK = Fast), which by an estimate puts about 1% of such cases off by 0.02 to 0.05 eV, or over 10% of a small value.", "search": "Paths were searched with the potential PET-MAD (PET-MAD-S 1.6, learned from r²SCAN without spin), with D3(BJ) added. From 2 choices of reacting atoms it relaxed 98 poses with the bonds half made, tried to climb from 4 of them to saddles, and drove the bonds from 10 other starts, and found 5 paths, repeats included. 5 of the lowest paths were then tried in DFT. The record gives one that runs downhill from the gas if there is one, and otherwise the lowest, preferring those without side reactions. Each saddle has a negative curvature in DFT, and was followed down on both sides. A lower path, or another reaction altogether, may exist. Any barrier between the gas and the path's start wasn't searched for in DFT. Beside those counts, a second search from 24 new starts, with another learned potential, offered DFT two further paths. The lowest product was also sought by a second search, from new starts.", "clusters": "A value “on a cluster” is the slab's in HSE06-D3(BJ), plus the named method's less HSE06-D3(BJ)'s on H16O2Si6, which is cut from each structure around the reacting atoms, with H on its 10 cut bonds. A gas is its own cluster. Those runs are PySCF's, all-electron and scalar-relativistic (X2C), with density fitting and no counterpoise correction. The functionals are in x2c-TZVPPall with added diffuse functions, and the VV10 and rVV10 terms are evaluated on densities that were converged without them. CCSD(T) is on restricted Hartree–Fock orbitals in x2c-TZVPPall, with a frozen core, and without the empty natural orbitals that MP2 and HSE06 hardly fill. MP2 adds those orbitals and the step to x2c-QZVPPall with diffuse functions, without extrapolating. Whatever the cluster leaves out, such as most of a molecule's binding by dispersion, stays the hybrid's. As a test of the cut, the change from r²SCAN+rVV10 to HSE06-D3(BJ) in the barrier differs by 0.02 eV between cluster and slab, or 1% of that value. In six steps of deposition, ωB97M-V's values on a cluster lay a mean 0.07 eV (6%) from its values on the whole slab in our DFT code, mostly binding more, and 0.19 eV (25%) for one adsorption.", "zero_point_terms": "They are harmonic, from the vibrations of 14 atoms at and around the reacting bonds, with all the others held. DFT's are from central differences of 0.03 Å, which soften the turning of an X–H, so that a free H₂'s or HF's reads up to about 200i cm⁻¹. "}, "known_errors": ["Where 17 saddles from the same search were set against experiments, mostly for small molecules on silicon and metals, r²SCAN+rVV10's energy from the gas was off by 0.38 eV on average (70% of their mean size), and too low in 16. Against seven measured activation energies of eliminations from silanes, halodisilanes and germanes in the gas, r²SCAN+rVV10 with zero-point terms was off by 0.18 eV on average (8%), and missed our mark on the changes between like reactions (0.28 eV off, or about 100% of their mean size). On those molecules ωB97M-V (7%) and CCSD(T) (5%) met our marks. The highest step of one atom's removal didn't predict the measured activation energies of eight whole etches of Si and SiO₂, and missed our mark. Three of those, all by halogens or their atoms, had a stage for which no path to a stable product was found, and the other five were off by 0.8 eV on average (about 80%). These checks, and any counts of repeated searches, are from calculations in our DFT code, another code. The quickest 26 of 28 steps that were searched afresh in both codes had the same sort of outcome, though in one a search found only a part of the path. Their r²SCAN+rVV10 barriers and other energies differed by a mean 0.018 eV (under 2%), and by at most 0.05 eV but for two reaction energies (0.13 and 0.28 eV), whose searches probably found different products. The other 2 weren't compared.", "In a random 44 steps with a whole barrier, a harder search from another seed moved that by a mean 0.04 eV (3%), and lowered no highest saddle by over 0.05 eV, but in two it found only a barrier 0.3 or 0.5 eV (5 or 48%) higher. Of eight with a partial or stray path, it lowered one by 1.05 eV (75% of those barriers' mean). Of 11 with no barrier, it gave a saddle in one. ", "Energies are electronic ones, extrapolated to no smearing, with no zero-point, thermal or entropy terms and no spin–orbit coupling. They hold for this slab and coverage, and the slab's size wasn't varied for this case."], "reacting_bonds": {"mechanism_searched": "The reacting Si atom gains OH, and the Si atom from which it parts gains H.", "site_and_mechanism": "directly", "bonds_to_form": ["Si49–O86", "Si58–H87"], "bonds_to_break": ["O86–H87", "Si49–Si58"]}, "outcome": "One saddle was found on the path.", "values": [{"quantity": "barrier", "definition": "The energy of the saddle less that of the path's start.", "eV": {"r²SCAN+rVV10": 2.14, "CCSD(T) on a cluster": 2.47, "HSE06-D3(BJ)": 2.33, "rev-vdW-DF2": 2.05, "RPBE": 2.3, "ωB97M-V on a cluster": 2.39, "r²SCAN+rVV10 on a finer k-mesh": 2.13}, "agreement": "The slab's 3 methods with dispersion span 0.28 eV, or 13% of r²SCAN+rVV10's value.", "zero_point_term_to_add_eV": {"r²SCAN+rVV10": -0.12}}, {"quantity": "saddle's energy from the gas", "definition": "The energy of the saddle less that of the reactants apart. It's negative where the saddle lies below the gas's level.", "eV": {"r²SCAN+rVV10": 1.76, "CCSD(T) on a cluster": 2.16, "HSE06-D3(BJ)": 1.98, "rev-vdW-DF2": 1.71, "RPBE": 2.19, "ωB97M-V on a cluster": 2.06, "r²SCAN+rVV10 on a finer k-mesh": 1.76}, "agreement": "The slab's 3 methods with dispersion agree on the sign, and span 0.27 eV, or 15% of r²SCAN+rVV10's value. RPBE, without dispersion, has the same sign as r²SCAN+rVV10.", "zero_point_term_to_add_eV": {"r²SCAN+rVV10": -0.04}}, {"quantity": "reverse barrier", "definition": "The energy of the saddle less that of the path's end.", "eV": {"r²SCAN+rVV10": 1.54, "CCSD(T) on a cluster": 1.87, "HSE06-D3(BJ)": 1.62, "rev-vdW-DF2": 1.4, "RPBE": 1.24, "ωB97M-V on a cluster": 1.87, "r²SCAN+rVV10 on a finer k-mesh": 1.55}, "agreement": "The slab's 3 methods with dispersion span 0.22 eV, or 14% of r²SCAN+rVV10's value.", "zero_point_term_to_add_eV": {"r²SCAN+rVV10": -0.06}}, {"quantity": "adsorption energy", "definition": "The energy of the path's start less that of the reactants apart. It's negative where the gas binds, before it reacts. Only places near the reacting sites were searched.", "eV": {"r²SCAN+rVV10": -0.37, "CCSD(T) on a cluster": -0.31, "HSE06-D3(BJ)": -0.34, "rev-vdW-DF2": -0.34, "RPBE": -0.12, "ωB97M-V on a cluster": -0.33, "r²SCAN+rVV10 on a finer k-mesh": -0.37}, "agreement": "The slab's 3 methods with dispersion agree on the sign, and span 0.03 eV, or 8% of r²SCAN+rVV10's value. RPBE, without dispersion, has the same sign as r²SCAN+rVV10.", "zero_point_term_to_add_eV": {"r²SCAN+rVV10": 0.08}}, {"quantity": "reaction energy", "definition": "The energy of the path's end less that of the reactants apart. It's negative where the step releases energy. The product is the minimum in which this path ends, and may not be the lowest.", "eV": {"r²SCAN+rVV10": 0.22, "CCSD(T) on a cluster": 0.29, "HSE06-D3(BJ)": 0.36, "rev-vdW-DF2": 0.32, "RPBE": 0.95, "ωB97M-V on a cluster": 0.19, "r²SCAN+rVV10 on a finer k-mesh": 0.21}, "agreement": "The slab's 3 methods with dispersion agree on the sign, and span 0.14 eV, or 64% of r²SCAN+rVV10's value. RPBE, without dispersion, has the same sign as r²SCAN+rVV10.", "zero_point_term_to_add_eV": {"r²SCAN+rVV10": 0.02}}, {"quantity": "reaction energy to the lowest product found", "definition": "The same equation's energy, to the lowest product of a separate search over sites and conformers, which a learned potential proposed and DFT relaxed. No path to that product was calculated. This case's series take this value. Its route or site: directly. In it Si49 is bonded to O84, O86, Si56 and Si46; Si58 is bonded to H81, H87, Si40 and Si51; O86 is bonded to H88 and Si49; H87 is bonded to Si58.", "eV": {"r²SCAN+rVV10": 0.1, "HSE06-D3(BJ)": 0.23, "rev-vdW-DF2": 0.21, "RPBE": 0.83, "r²SCAN+rVV10 on a finer k-mesh": 0.09}, "agreement": "The slab's 3 methods with dispersion agree on the sign, and span 0.13 eV. RPBE, without dispersion, has the same sign as r²SCAN+rVV10."}], "rate_constants": {"about": "log₁₀ of rates in s⁻¹ over one saddle at one site, by harmonic transition-state theory. Each takes its method's energies, and r²SCAN+rVV10's quantum vibrations of the atoms that the zero-point terms cover, with those under 50 cm⁻¹ raised to that. The spread is that of the methods with dispersion. It isn't the whole error, since tunnelling, other paths, anharmonic motion and the other atoms' entropy are left out. None is given where a barrier is too low for the theory, or from a molecule that the method binds by under 3kT. They haven't been checked against measurements, and aren't rates of growth or etching.", "tables": [{"of": "From the gas over the saddle. It's for a free site and an ideal gas at 1 Torr, and holds while adsorbed molecules mostly desorb again. None is given where they would mostly fill the site.", "rates": [{"celsius": 25, "log10_per_second": {"r²SCAN+rVV10": -26.6, "CCSD(T) on a cluster": -33.3, "HSE06-D3(BJ)": -30.3, "rev-vdW-DF2": -25.8, "RPBE": -33.8, "ωB97M-V on a cluster": -31.7}, "spread_in_decades": 7.5}, {"celsius": 250, "log10_per_second": {"r²SCAN+rVV10": -14.3, "CCSD(T) on a cluster": -18.1, "HSE06-D3(BJ)": -16.4, "rev-vdW-DF2": -13.8, "RPBE": -18.4, "ωB97M-V on a cluster": -17.2}, "spread_in_decades": 4.3}, {"celsius": 600, "log10_per_second": {"r²SCAN+rVV10": -7.6, "CCSD(T) on a cluster": -9.9, "HSE06-D3(BJ)": -8.9, "rev-vdW-DF2": -7.3, "RPBE": -10.1, "ωB97M-V on a cluster": -9.3}, "spread_in_decades": 2.6}]}, {"of": "From the path's start over the saddle. The molecule can desorb instead, so this doesn't rank gases by how readily they react.", "rates": [{"celsius": 25, "log10_per_second": {"r²SCAN+rVV10": -22.7, "CCSD(T) on a cluster": -28.3, "HSE06-D3(BJ)": -25.9, "rev-vdW-DF2": -21.3, "RPBE": null, "ωB97M-V on a cluster": -27.0}, "spread_in_decades": 7.0}, {"celsius": 250, "log10_per_second": {"r²SCAN+rVV10": -8.3, "CCSD(T) on a cluster": -11.4, "HSE06-D3(BJ)": -10.1, "rev-vdW-DF2": -7.5, "RPBE": null, "ωB97M-V on a cluster": -10.7}, "spread_in_decades": 3.9}, {"celsius": 600, "log10_per_second": {"r²SCAN+rVV10": -0.5, "CCSD(T) on a cluster": -2.4, "HSE06-D3(BJ)": -1.6, "rev-vdW-DF2": -0.1, "RPBE": null, "ωB97M-V on a cluster": -2.0}, "spread_in_decades": 2.3}]}, {"of": "Backwards from the path's end over the saddle.", "rates": [{"celsius": 25, "log10_per_second": {"r²SCAN+rVV10": -12.6, "CCSD(T) on a cluster": -18.1, "HSE06-D3(BJ)": -14.0, "rev-vdW-DF2": -10.1, "RPBE": -7.5, "ωB97M-V on a cluster": -18.2}, "spread_in_decades": 8.1}, {"celsius": 250, "log10_per_second": {"r²SCAN+rVV10": -1.8, "CCSD(T) on a cluster": -4.9, "HSE06-D3(BJ)": -2.6, "rev-vdW-DF2": -0.4, "RPBE": 1.1, "ωB97M-V on a cluster": -5.0}, "spread_in_decades": 4.6}, {"celsius": 600, "log10_per_second": {"r²SCAN+rVV10": 4.0, "CCSD(T) on a cluster": 2.1, "HSE06-D3(BJ)": 3.5, "rev-vdW-DF2": 4.9, "RPBE": 5.7, "ωB97M-V on a cluster": 2.1}, "spread_in_decades": 2.8}]}]}, "states": {"about": "All of these are r²SCAN+rVV10's, unless a key names another method. An atom's number is its place in the cell, and a bonded neighbour is any atom within about 1.3 times the sum of the covalent radii, which at a saddle can be a mere contact. Energies count from the surface before the step, with any arriving gas far away. An imaginary wavenumber is from DFT's curvature along a direction that the optimiser's model gave, so its size is roughly a lower limit. Stiff vibrations are the harmonic ones above 1300 cm⁻¹, of the atoms around the reacting bonds alone. A slab's gap and edges are those of the whole thin slab at its k-points, surface states and underside included, so they aren't the material's own. Those points omit Γ, so they can overstate even the slab's gap, and serve only to compare states. Where a molecule has no bound empty level, its LUMO is a state of its box. The dipole is the whole cell's, and is positive where its positive end is on top. Bader's charges are left out where their basins were doubtful, and on a slab with covalent bonds between like atoms, where their signs can mislead. Hirshfeld's are on another scale, and are usually several times smaller. ", "in_order": [{"state": "the surface before the step", "is": "a minimum", "lengths_Å": {"Si49–Si58": 2.35}, "stiff_vibrations_per_cm": [2144, 2147, 2154, 3749], "bonded_neighbours_Å": {"Si49": "O84 1.66, Si58 2.35, Si56 2.35, Si46 2.35", "Si58": "H81 1.49, Si51 2.34, Si49 2.35, Si40 2.35"}, "hirshfeld_charges_e": {"Si49": 0.16, "Si58": 0.07}, "gap_eV": {"r²SCAN+rVV10": 2.07, "HSE06-D3(BJ)": 2.51}, "band_edges_from_the_vacuum_eV": {"r²SCAN+rVV10": {"highest_filled": -5.38, "lowest_empty": -3.31}, "HSE06-D3(BJ)": {"highest_filled": -5.63, "lowest_empty": -3.12}}, "dipole_e_Å": -0.05}, {"state": "the arriving gas", "is": "a molecule of H₂O", "lengths_Å": {"O86–H87": 0.96}, "stiff_vibrations_per_cm": [1629, 3778, 3882], "bonded_neighbours_Å": {"O86": "H87 0.96, H88 0.96", "H87": "O86 0.96"}, "hirshfeld_charges_e": {"O86": -0.31, "H87": 0.15}, "homo_lumo_gap_eV": {"r²SCAN+rVV10": 7.19, "HSE06-D3(BJ)": 7.95}}, {"state": "the path's start", "is": "a minimum", "energy_eV": -0.37, "lengths_Å": {"Si49–O86": 3.37, "Si58–H87": 3.02, "O86–H87": 0.97, "Si49–Si58": 2.35}, "stiff_vibrations_per_cm": [1629, 2082, 2103, 2146, 3545, 3710, 3813], "bonded_neighbours_Å": {"Si49": "O84 1.65, Si46 2.34, Si56 2.35, Si58 2.35", "Si58": "H81 1.50, Si51 2.34, Si40 2.35, Si49 2.35", "O86": "H88 0.96, H87 0.97", "H87": "O86 0.97"}, "hirshfeld_charges_e": {"Si49": 0.16, "Si58": 0.05, "O86": -0.25, "H87": 0.14}, "gap_eV": {"r²SCAN+rVV10": 2.08, "HSE06-D3(BJ)": 2.52}, "dipole_e_Å": 0.02}, {"state": "the saddle", "is": "a saddle", "energy_eV": 1.76, "lengths_Å": {"Si49–O86": 1.91, "Si58–H87": 1.71, "O86–H87": 1.38, "Si49–Si58": 2.71}, "angles_deg": {"H87–O86–Si49": 62, "Si58–Si49–O86": 82, "O86–H87–Si58": 176, "Si49–Si58–H87": 39}, "imaginary_wavenumber_per_cm": 1014, "stiff_vibrations_per_cm": [1462, 2083, 2096, 2152, 3733, 3771], "bonded_neighbours_Å": {"Si49": "O84 1.66, O86 1.91, H87 1.76, Si56 2.35, Si46 2.48, Si58 2.71", "Si58": "H81 1.51, H87 1.71, Si51 2.32, Si40 2.34, Si49 2.71", "O86": "H88 0.97, Si49 1.91", "H87": "Si58 1.71, Si49 1.76"}, "hirshfeld_charges_e": {"Si49": 0.25, "Si58": 0.07, "O86": -0.25, "H87": 0.02}, "gap_eV": {"r²SCAN+rVV10": 2.04, "HSE06-D3(BJ)": 2.47}, "dipole_e_Å": 0.13}, {"state": "the path's end", "is": "a minimum", "energy_eV": 0.22, "lengths_Å": {"Si49–O86": 1.65, "Si58–H87": 1.49, "O86–H87": 2.42, "Si49–Si58": 3.46}, "stiff_vibrations_per_cm": [2117, 2125, 2149, 2186, 3758, 3770], "bonded_neighbours_Å": {"Si49": "O86 1.65, O84 1.65, Si56 2.37, Si46 2.41", "Si58": "H81 1.49, H87 1.49, Si40 2.30, Si51 2.34", "O86": "H88 0.96, Si49 1.65", "H87": "Si58 1.49"}, "hirshfeld_charges_e": {"Si49": 0.3, "Si58": 0.12, "O86": -0.29, "H87": -0.08}, "gap_eV": {"r²SCAN+rVV10": 2.05, "HSE06-D3(BJ)": 2.48}, "dipole_e_Å": -0.03}]}, "structures": {"about": "Positions in Å of the reacting groups and the atoms that hold them, with the vacuum along +z. The minima and saddles are r²SCAN+rVV10's. The slab is periodic in its plane, so two bonded atoms may be printed a cell apart.", "the path's start": "Si40 7.69 6.81 12.95; Si46 5.77 2.71 12.95; Si49 5.76 4.05 14.88; Si51 9.61 4.09 14.87; Si56 3.85 5.42 14.85; Si58 7.68 5.42 14.84; H81 7.69 6.30 16.06; O84 5.76 3.03 16.18; O86 5.92 5.11 18.08; H87 6.59 5.66 17.65; H88 5.10 5.62 17.99", "the saddle": "Si40 7.66 6.79 12.92; Si46 5.81 2.84 13.06; Si49 5.60 4.04 15.23; Si51 9.64 4.03 14.84; Si56 3.76 5.46 14.85; Si58 7.85 5.51 14.87; H81 8.20 6.53 15.92; O84 5.64 2.51 15.88; O86 5.77 4.69 17.01; H87 6.71 5.10 16.08; H88 5.26 5.50 17.15", "the path's end": "Si40 7.76 6.90 12.82; Si46 5.74 2.70 13.08; Si49 5.28 3.61 15.26; Si51 9.56 4.14 14.81; Si56 3.80 5.44 14.95; Si58 7.92 5.81 14.85; H81 8.29 6.76 15.94; O84 4.12 2.69 15.98; O86 6.46 3.37 16.40; H87 6.51 5.44 15.15; H88 7.37 3.59 16.20"}, "run_times": ["relaxations with the learned potential PET-MAD and D3(BJ) (85 atoms): 46 s on 8 vCPUs (AMD EPYC).", "search for the step's paths with the learned potential PET-MAD and D3(BJ) (88 atoms): 877 s on 16 vCPUs (AMD EPYC).", "starts for a second search with the learned potential PET-MAD and D3(BJ) (88 atoms): 290 s on 8 vCPUs (AMD EPYC).", "searches for saddles and their ends with a learned potential, and not DFT (88 atoms): 30 s on one shared H100.", "single points on a second search's paths with the learned potential PET-MAD and D3(BJ) (88 atoms): 58 s on 4 vCPUs (AMD EPYC).", "search for the lowest product with the learned potential PET-MAD and D3(BJ) (88 atoms): 696 s on 16 vCPUs (AMD EPYC).", "first guesses at the step's saddles with the learned potential PET-MAD and D3(BJ) (88 atoms): 163 s on 16 vCPUs (Intel Xeon).", "relaxations with a learned potential, and not DFT (88 atoms): 36 s on one shared H100.", "checks of the proposed structures with the learned potential PET-MAD and D3(BJ) (88 atoms): 20 s on 8 vCPUs (AMD EPYC).", "single points of a molecule or a capped cluster in HSE06-D3(BJ), ωB97M-V, r²SCAN+rVV10, in a triple-zeta basis, in PySCF, 5 runs (3 to 24 atoms): 12 to 208 s each on 8 vCPUs (AMD EPYC, Intel Xeon).", "CCSD(T) of a molecule or a capped cluster in a triple-zeta basis, with MP2 in a quadruple-zeta one, in PySCF, 4 runs (21 to 24 atoms): 407 to 1,185 s each on 16 vCPUs (AMD EPYC, Intel Xeon).", "CCSD(T) of a molecule or a capped cluster in a triple-zeta basis, with MP2 in a quadruple-zeta one, in PySCF (3 atoms): 6 s on 8 vCPUs (AMD EPYC)."]}